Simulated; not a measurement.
{"series": "CH2CN* → CHCN* + H*, on the clean faces of conductors", "what_changes": "the face", "about": "These values are gathered from the members' own records, and the series may have further members that aren't given here. A pair of members is compared in the methods that have both. The methods disagree on it if two put it in opposite orders, each by more than any stated margin, and it's otherwise too close to tell if one is within that margin. Signs are counted likewise. A percentage is null where the mean size is within the margin. Agreement between methods doesn't show that they're right.", "quantities": [{"quantity": "the reaction's energy, in eV", "methods_and_checks": ["Plane-wave PAW DFT. rev-vdW-DF2 made the structures and vibrations, from starts that learned potentials proposed, and r²SCAN+rVV10, optB88-vdW and RPBE are single points on those structures. optB88-vdW is close kin to rev-vdW-DF2, so their agreement shows little, and RPBE has no dispersion, so it binds large fragments too weakly. A star marks what is adsorbed. Each fragment is alone in its cell on a clean face, where a film that grows is crowded and rough. Energies are electronic, with no zero-point energy unless they say so. Against 9 binding energies of H, O and small molecules on Ru, Rh and Ir, derived from measurements, the mean absolute error was 0.33 eV (29% of the mean size) in rev-vdW-DF2, 0.49 (43%) in r²SCAN+rVV10, 0.33 (29%) in optB88-vdW and 0.29 (25%) in RPBE. In rev-vdW-DF2, all of them were too strong. RPBE's error is mostly that of NH₃ and two alkanes, which it binds too weakly or not at all. In rev-vdW-DF2, 7 differences between them of over 0.2 eV (0.61 on average) were 25% off, and 100% had the right sign. So rev-vdW-DF2 missed our pass mark (0.2 eV and 25%, with differences under 50% off and 85% right in sign). Trends between faces are barely tested. No measured case had a halogen, a precursor or a large ligand, or was on Mo or a compound."], "members": [{"member": "Co(0001)", "rev-vdW-DF2": 0.15, "r²SCAN+rVV10": 0.02, "optB88-vdW": 0.22, "RPBE": 0.3}, {"member": "CoSi₂(110)", "rev-vdW-DF2": 0.22, "r²SCAN+rVV10": -0.17, "optB88-vdW": 0.36, "RPBE": 0.29}, {"member": "CoSi₂(111)", "rev-vdW-DF2": 0.15, "r²SCAN+rVV10": 0.08, "optB88-vdW": 0.17, "RPBE": 0.15}, {"member": "Cu(111)", "rev-vdW-DF2": 0.57, "r²SCAN+rVV10": 0.32, "optB88-vdW": 0.7, "RPBE": 0.83}, {"member": "HfN(100)", "rev-vdW-DF2": 0.14, "r²SCAN+rVV10": -0.16, "optB88-vdW": 0.0, "RPBE": 0.05}, {"member": "Mo(110)", "rev-vdW-DF2": -0.28, "r²SCAN+rVV10": -0.36, "optB88-vdW": -0.18, "RPBE": -0.18}, {"member": "Ni(111)", "rev-vdW-DF2": 0.12, "r²SCAN+rVV10": 0.16, "optB88-vdW": 0.18, "RPBE": 0.24}, {"member": "NiAl(100)", "rev-vdW-DF2": 0.27, "r²SCAN+rVV10": 0.19, "optB88-vdW": 0.25, "RPBE": 0.23}, {"member": "NiSi(010)", "rev-vdW-DF2": 0.4, "r²SCAN+rVV10": 0.25, "optB88-vdW": 0.38, "RPBE": 0.34}, {"member": "NiSi₂(111)", "rev-vdW-DF2": 0.33, "r²SCAN+rVV10": 0.24, "optB88-vdW": 0.28, "RPBE": 0.39}, {"member": "RuAl(100)", "rev-vdW-DF2": 0.45, "r²SCAN+rVV10": 0.63, "optB88-vdW": 0.34, "RPBE": 0.16}, {"member": "RuAl(110)", "rev-vdW-DF2": 0.22, "r²SCAN+rVV10": 0.13, "optB88-vdW": 0.31, "RPBE": 0.26}, {"member": "TiN(100)", "rev-vdW-DF2": 1.27, "r²SCAN+rVV10": 1.1, "optB88-vdW": 1.18, "RPBE": 1.27}, {"member": "W(110)", "rev-vdW-DF2": -0.27, "r²SCAN+rVV10": -0.45, "optB88-vdW": -0.16, "RPBE": -0.13}, {"member": "η₂-CuAl(001)", "rev-vdW-DF2": 0.31, "r²SCAN+rVV10": 0.48, "optB88-vdW": 0.21, "RPBE": 0.43}], "agreement": {"margin": 0.05, "all methods but RPBE": {"on_each_member's_sign": {"agree": 12, "disagree": 2, "too_close_to_tell": 1}, "on_each_pair's_order": {"agree": 69, "disagree": 12, "too_close_to_tell": 24}}, "all methods": {"on_each_member's_sign": {"agree": 12, "disagree": 2, "too_close_to_tell": 1}, "on_each_pair's_order": {"agree": 61, "disagree": 23, "too_close_to_tell": 21}}, "r²SCAN+rVV10 against rev-vdW-DF2": {"on_each_member's_sign": {"agree": 12, "disagree": 2, "too_close_to_tell": 1}, "on_each_pair's_order": {"agree": 80, "disagree": 6, "too_close_to_tell": 19}, "mean_difference": -0.106, "mean_absolute_difference_as_percent_of_the_mean_size": 46.0, "mean_absolute_difference_in_changes_between_members_as_percent_of_their_mean_size": 46.9}, "optB88-vdW against rev-vdW-DF2": {"on_each_member's_sign": {"agree": 14, "disagree": 0, "too_close_to_tell": 1}, "on_each_pair's_order": {"agree": 80, "disagree": 3, "too_close_to_tell": 22}, "mean_difference": 0.0127, "mean_absolute_difference_as_percent_of_the_mean_size": 24.3, "mean_absolute_difference_in_changes_between_members_as_percent_of_their_mean_size": 30.2}, "RPBE against rev-vdW-DF2": {"on_each_member's_sign": {"agree": 14, "disagree": 0, "too_close_to_tell": 1}, "on_each_pair's_order": {"agree": 74, "disagree": 9, "too_close_to_tell": 22}, "mean_difference": 0.0387, "mean_absolute_difference_as_percent_of_the_mean_size": 29.9, "mean_absolute_difference_in_changes_between_members_as_percent_of_their_mean_size": 38.6}}}, {"quantity": "the barrier, as the rise from the reactants to the highest of them, the top and the products, in eV", "methods_and_checks": ["Plane-wave PAW DFT. rev-vdW-DF2 made the structures and vibrations, from starts that learned potentials proposed, and r²SCAN+rVV10, optB88-vdW and RPBE are single points on those structures. optB88-vdW is close kin to rev-vdW-DF2, so their agreement shows little, and RPBE has no dispersion, so it binds large fragments too weakly. A star marks what is adsorbed. Each fragment is alone in its cell on a clean face, where a film that grows is crowded and rough. Energies are electronic, with no zero-point energy unless they say so. Against 15 barriers of small molecules on Ru, Rh, Ir and NiAl, derived from measurements (three are those of functionals that match molecular beams, one of them RPBE), the mean absolute error was 0.41 eV (46% of the mean size) in rev-vdW-DF2, 0.50 (55%) in r²SCAN+rVV10, 0.35 (39%) in optB88-vdW and 0.16 (18%) in RPBE. On average rev-vdW-DF2 put the 7 from the gas 0.56 eV (77%) too low, the 5 splittings on the surface 0.29 eV (31%) too low and the 3 recombinations 0.28 eV (22%) too high. In rev-vdW-DF2, 29 differences between them of over 0.2 eV (0.87 on average) were 58% off, and 86% had the right sign. So rev-vdW-DF2 missed our pass mark (0.2 eV and 25%, with differences under 50% off and 85% right in sign). RPBE met it. Trends between faces are barely tested. No measured case had a halogen, a precursor or a large ligand, or was on Mo or a silicide."], "members": [{"member": "Co(0001)", "rev-vdW-DF2": 0.84, "r²SCAN+rVV10": 0.94, "optB88-vdW": 0.9, "RPBE": 0.96}, {"member": "CoSi₂(110)", "rev-vdW-DF2": 0.67, "r²SCAN+rVV10": 0.48, "optB88-vdW": 0.86, "RPBE": 0.81}, {"member": "CoSi₂(111)", "rev-vdW-DF2": 1.02, "r²SCAN+rVV10": 1.15, "optB88-vdW": 0.98, "RPBE": 0.88}, {"member": "Cu(111)", "rev-vdW-DF2": 1.42, "r²SCAN+rVV10": 1.32, "optB88-vdW": 1.54, "RPBE": 1.65}, {"member": "HfN(100)", "rev-vdW-DF2": 1.27, "r²SCAN+rVV10": 1.22, "optB88-vdW": 1.21, "RPBE": 1.38}, {"member": "Mo(110)", "rev-vdW-DF2": 0.69, "r²SCAN+rVV10": 0.67, "optB88-vdW": 0.81, "RPBE": 0.78}, {"member": "Ni(111)", "rev-vdW-DF2": 0.88, "r²SCAN+rVV10": 0.91, "optB88-vdW": 0.93, "RPBE": 0.96}, {"member": "NiAl(100)", "rev-vdW-DF2": 1.63, "r²SCAN+rVV10": 1.71, "optB88-vdW": 1.65, "RPBE": 1.58}, {"member": "NiSi(010)", "rev-vdW-DF2": 1.24, "r²SCAN+rVV10": 1.24, "optB88-vdW": 1.23, "RPBE": 1.14}, {"member": "NiSi₂(111)", "rev-vdW-DF2": 1.22, "r²SCAN+rVV10": 1.27, "optB88-vdW": 1.24, "RPBE": 1.35}, {"member": "RuAl(100)", "rev-vdW-DF2": 1.5, "r²SCAN+rVV10": 1.51, "optB88-vdW": 1.52, "RPBE": 1.3}, {"member": "RuAl(110)", "rev-vdW-DF2": 0.86, "r²SCAN+rVV10": 0.88, "optB88-vdW": 0.96, "RPBE": 0.87}, {"member": "TiN(100)", "rev-vdW-DF2": 1.76, "r²SCAN+rVV10": 1.79, "optB88-vdW": 1.84, "RPBE": 1.89}, {"member": "W(110)", "rev-vdW-DF2": 0.78, "r²SCAN+rVV10": 0.71, "optB88-vdW": 0.89, "RPBE": 0.92}, {"member": "η₂-CuAl(001)", "rev-vdW-DF2": 1.2, "r²SCAN+rVV10": 1.38, "optB88-vdW": 1.15, "RPBE": 1.33}], "agreement": {"margin": 0.05, "all methods but RPBE": {"on_each_member's_sign": {"agree": 15, "disagree": 0}, "on_each_pair's_order": {"agree": 85, "disagree": 5, "too_close_to_tell": 15}}, "all methods": {"on_each_member's_sign": {"agree": 15, "disagree": 0}, "on_each_pair's_order": {"agree": 78, "disagree": 10, "too_close_to_tell": 17}}, "r²SCAN+rVV10 against rev-vdW-DF2": {"on_each_member's_sign": {"agree": 15, "disagree": 0}, "on_each_pair's_order": {"agree": 92, "disagree": 2, "too_close_to_tell": 11}, "mean_difference": 0.0133, "mean_absolute_difference_as_percent_of_the_mean_size": 6.2, "mean_absolute_difference_in_changes_between_members_as_percent_of_their_mean_size": 26.4}, "optB88-vdW against rev-vdW-DF2": {"on_each_member's_sign": {"agree": 15, "disagree": 0}, "on_each_pair's_order": {"agree": 89, "disagree": 0, "too_close_to_tell": 16}, "mean_difference": 0.0487, "mean_absolute_difference_as_percent_of_the_mean_size": 6.2, "mean_absolute_difference_in_changes_between_members_as_percent_of_their_mean_size": 20.9}, "RPBE against rev-vdW-DF2": {"on_each_member's_sign": {"agree": 15, "disagree": 0}, "on_each_pair's_order": {"agree": 83, "disagree": 5, "too_close_to_tell": 17}, "mean_difference": 0.0547, "mean_absolute_difference_as_percent_of_the_mean_size": 10.6, "mean_absolute_difference_in_changes_between_members_as_percent_of_their_mean_size": 33.3}}}]}